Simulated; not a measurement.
{"formula": "Li3Mg2SbO6", "space_group": "C2/m", "property": "Bader charges", "method": {"name": "r²SCAN, with Bader's analysis of the density", "program": "our DFT code", "known_error": "In our tests on over 100 crystals, our DFT code's and VASP's mean charges of an element differed by 0.01 e in the median, and by about 0.3 e at most, in perchlorates, where our DFT code's match a calculation with all the electrons."}, "notes": ["A Bader charge is not an oxidation state: in a salt it's usually smaller, and in an alloy it also counts how the atoms share the space.", "Our own script averages the atoms' charges, and gives any maximum of the density on a bond between two like atoms of a non-metal or metalloid to those atoms.", "The values leave out spin–orbit coupling.", "The remaining notes are on the crystal's structure and ground state.", "The gap in r²SCAN is typically 20 to 30% too narrow, by our tests."], "caution": "The crystal's structure or ground state is in some doubt; see the notes after the results.", "structure": {"cell": {"a": 5.198, "b": 8.989, "c": 5.164, "beta": 109.77}, "sites": [["Li", "2a", 0, 0, 0], ["Li", "4g", 0, 0.3321, 0], ["Mg", "4h", 0, 0.1666, 0.5], ["Sb", "2d", 0, 0.5, 0.5], ["O", "4i", 0.2575, 0, 0.7265], ["O", "8j", 0.236, 0.3405, 0.7302]], "relaxed_in": "r²SCAN", "starting_structure": "a calculated one, made by putting other elements into a structure from the Materials Project or the Crystallography Open Database and relaxing it with the learned potential PET-OMat"}, "values": {"mean_charges_e": {"Li": 0.91, "Mg": 1.74, "Sb": 2.98, "O": -1.53}, "mean_basin_volumes_Å3": {"Li": 3.1, "Mg": 4.5, "Sb": 8.7, "O": 14.4}}, "ground_state": {"method": "r²SCAN", "program": "our DFT code", "energy_above_hull_meV_per_atom": 9, "magnetic_order": "none"}, "notes_on_the_results": {"notes": ["The remaining notes are on the crystal's structure and ground state.", "The crystal lies 9 meV per atom above another structure of this formula, one from our own calculations in space group C2."]}, "run_times": {"this_property": ["Our DFT code, r²SCAN single point with Bader charges (12 atoms, 7×7×7 k-mesh): 26 s on 4 vCPUs (Intel Xeon)."]}}